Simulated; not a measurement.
{"reaction": "TaI5 + H2O → TaI4(OH) + HI", "what": "Exchange of I in tantalum pentaiodide with H2O, in the gas", "ligands": {"OH": "hydroxo"}, "about": "Each species is calculated as one uncharged molecule in vacuum, in its lowest form found, whatever its form in a real solid, liquid or vapour. Molecules are chosen to fill series, and some have never been made.", "series": ["Exchange of X in TaX5 with H2O, in the gas", "Exchange of I in TaI5 with a co-reactant, in the gas"], "method": {"program": "The DFT code, in Gaussian basis sets, with all electrons and scalar relativity (X2C).", "structures": "Shapes, conformers and spins were searched with the learned potential OrbMol-v2. The lowest few of each spin were then relaxed in PBE0-D3(BJ), which also gave the harmonic vibrations. That used x2c-TZVPPall on C and H, and the energies' basis on other atoms.", "energies": "Single points on those structures, each with a search for lower electronic states, in x2c-TZVPPall (quadruple zeta from K on) with added diffuse functions, and with no counterpoise correction. Open shells are unrestricted, and so is a singlet where that lowers it. Each species has the spin that is lowest in ωB97M-V, which is the main method. ωB97M(2) is a double hybrid.", "CCSD(T)": "On restricted Hartree–Fock orbitals, in x2c-TZVPPall, plus MP2's change on going to x2c-QZVPPall with added diffuse functions. Hf to Hg instead have cc-pwCVTZ-PP and cc-pwCVQZ-PP, with core potentials. The valence is correlated, with any shells just under it, and the rest is frozen. It isn't extrapolated to a complete basis.", "thermal_terms": "An ideal gas at 1 bar, of rigid rotors with PBE0-D3(BJ)'s unscaled harmonic vibrations. The entropy of modes under about 100 cm⁻¹ is damped by Grimme's formula. Only one conformer counts, so entropies and free energies of floppy molecules are rough. All the methods share these terms, and the spin–orbit shift.", "charges_and_bond_orders": "Intrinsic charges and spin populations come from the DFT code's own form of intrinsic atomic orbitals, and bond orders are Wiberg–Mayer indices in similar orbitals.", "spin_orbit_coupling": "Its shift is that of self-consistent two-component PBE0, in a triple-zeta basis with spin–orbit core potentials on heavy atoms. A light degenerate radical has its first-order lowering instead, and a free F, Cl or Br atom has its hydride's shift plus that lowering (an atom's from the DFT code's built-in PBE atom)."}, "check_against_measurements": "This reaction counts as unchecked, as the check had too few cases like it. On 30 measured exchange enthalpies (nearly all the mean, per ligand, of replacing all of a centre's halides, methyls or hydrides with HF or water), ωB97M-V is off by a mean of 5 kJ/mol (11%), and passes the marks that were set beforehand.", "check_of_the_search": "Of 139 random reactions that were searched again, with 2.5 times the effort and other random starts, 0 of 263 species and 2 of 32 saddles came out over 4 kJ/mol lower. The largest fall in a barrier was 41 kJ/mol (13%). The reaction enthalpies moved by a mean of 0.1 kJ/mol (0.04%). That leaves out 1 whose repeat hadn't ended.", "products_less_reactants": {"enthalpy_at_298_K_kJ_per_mol": {"ωB97M-V": -21.6, "PBE0-D3(BJ)": -2.4, "r²SCAN-D4": -17.0, "ωB97M(2)": -0.9, "CCSD(T)": -5.4}, "agreement": "The 5 values leave its sign open, as at least one is within 4 kJ/mol of zero. They span 21 kJ/mol, or 96% of ωB97M-V's.", "its_parts_kJ_per_mol": {"ωB97M-V electronic energy": -13.5, "spin–orbit shift": 3.7, "PBE0-D3(BJ) zero-point energy": -9.8, "heating to 298 K": -1.9}, "PBE0-D3(BJ)_entropy_at_298_K_J_per_mol_K": 17, "ωB97M-V_Gibbs_energy_at_1_bar_kJ_per_mol": {"298 K": -27, "500 K": -32, "700 K": -37}, "D3(BJ)_dispersion's_part_of_PBE0's_value_kJ_per_mol": 8.5}, "barrier": {"path": "One step, in the reactant's spin, in which one molecule of the co-reactant binds to the centre, and passes a hydrogen to the leaving ligand's donor atom. No other mechanism was searched, and one may be faster. Any complex of the two reactants isn't calculated here. Where a Lewis acid meets a base such as NH3 or H2O, the barrier from their complex can be higher by 100 kJ/mol or more.", "search": "It's the lowest found in 16 tries with the learned potential OrbMol-v2, refined in PBE0-D3(BJ). It was followed downhill to both sides in PBE0-D3(BJ) too.", "check_against_measurements": "This kind of step is unchecked, as the check had no such case. A check on 9 measured activation energies (of β-hydride elimination from alkyls of B, Al and Ga, and of the decay of SiH4, Si2H6 and GeH4) missed its marks, as only 5 gave a saddle in PBE0. With ωB97M-V added for such saddles, 9 of the same cases give one, and ωB97M-V is off by a mean of 10 kJ/mol (6.3%), and most on Si2H6, whose saddle lies under its products. Its changes between like molecules are 83% off, and too few are clear for a verdict.", "from_the_separate_reactants_to_the_saddle_without_tunnelling": {"enthalpy_at_298_K_kJ_per_mol": {"ωB97M-V": 13.3, "PBE0-D3(BJ)": 14.1, "r²SCAN-D4": 3.4, "ωB97M(2)": 20.7, "CCSD(T)": 18.7}, "agreement": "The 5 values leave its sign open, as at least one is within 4 kJ/mol of zero. They span 17 kJ/mol, or 130% of ωB97M-V's.", "its_parts_kJ_per_mol": {"ωB97M-V electronic energy": 23.0, "spin–orbit shift": 3.6, "PBE0-D3(BJ) zero-point energy": -7.9, "heating to 298 K": -5.4}, "PBE0-D3(BJ)_entropy_at_298_K_J_per_mol_K": -144, "ωB97M-V_Gibbs_energy_at_1_bar_kJ_per_mol": {"298 K": 56, "500 K": 86, "700 K": 116}, "D3(BJ)_dispersion's_part_of_PBE0's_value_kJ_per_mol": -12.1}, "saddle_in_PBE0-D3(BJ)": {"imaginary_wavenumber_cm⁻¹": 667, "breaking": [{"bond": "O–H", "length_Å": 1.439, "order": 0.24}, {"bond": "Ta–I", "length_Å": 3.299, "order": 0.24}], "forming": [{"bond": "I–H", "length_Å": 1.753, "order": 0.7}, {"bond": "Ta–O", "length_Å": 2.006, "order": 0.7}], "moving_hydrogen's_intrinsic_charge_e": 0.17, "centre's_intrinsic_charge_e": 0.99, "atoms_Å": "Ta 0.000 0.000 0.000; I 1.286 2.336 0.546; I 2.015 -1.559 0.578; I -1.821 -1.928 -0.312; I 0.311 0.386 -2.609; I -2.669 1.929 -0.202; O -0.895 0.335 1.763; H -1.954 1.108 1.171; H -0.443 0.958 2.343"}}, "rates": {"method": "Transition-state theory for this one path, with no tunnelling or recrossing, for a free precursor molecule in 100 Pa of the co-reactant. It's capped where the step or its reverse would outrun the collisions of hard spheres 5 Å across. Where the two bind by over about 90 kJ/mol, most of the precursor can be held as their complex, and reacts more slowly than this. It's the forward rate alone, in the high-pressure limit, so a small molecule at a reactor's pressure can be far slower, and a surface far faster. The rates aren't checked against measurements, and an error of 10 kJ/mol changes one 8-fold at 300 °C. The methods share their entropies, whose error can be tenfold too, and isn't in the spread.", "200 °C": {"log10_of_the_rate_per_s": {"ωB97M-V": 0.9, "PBE0-D3(BJ)": 0.8, "r²SCAN-D4": 2.0, "ωB97M(2)": 0.1, "CCSD(T)": 0.3}, "spread_across_methods_in_powers_of_ten": 1.9, "in_ωB97M-V": {"set_by": "the saddle", "ΔH_kJ_per_mol": 14, "log10_of_the_prefactor_of_exp(−ΔH/RT)_per_s": 2.4}}, "300 °C": {"log10_of_the_rate_per_s": {"ωB97M-V": 1.2, "PBE0-D3(BJ)": 1.1, "r²SCAN-D4": 2.1, "ωB97M(2)": 0.5, "CCSD(T)": 0.7}, "spread_across_methods_in_powers_of_ten": 1.6, "in_ωB97M-V": {"set_by": "the saddle", "ΔH_kJ_per_mol": 15, "log10_of_the_prefactor_of_exp(−ΔH/RT)_per_s": 2.6}}, "400 °C": {"log10_of_the_rate_per_s": {"ωB97M-V": 1.4, "PBE0-D3(BJ)": 1.4, "r²SCAN-D4": 2.2, "ωB97M(2)": 0.9, "CCSD(T)": 1.0}, "spread_across_methods_in_powers_of_ten": 1.3, "in_ωB97M-V": {"set_by": "the saddle", "ΔH_kJ_per_mol": 16, "log10_of_the_prefactor_of_exp(−ΔH/RT)_per_s": 2.7}}}, "species": [{"species": "TaI5", "name": "tantalum pentaiodide", "formula": "I5Ta", "spin": "singlet", "starts_relaxed": {"by the learned potential": 16, "by DFT, until clearly higher": 3}, "in_PBE0-D3(BJ)": {"bonds_to_the_centre": [{"ligand": "I", "count": 2, "distances_Å": {"Ta–I": 2.693}, "bond_order": 1.03, "relaxed_force_constant_N_per_m": 134, "ligand's_intrinsic_charge_e": -0.2}, {"ligand": "I", "count": 3, "distances_Å": {"Ta–I": 2.639}, "bond_order": 1.14, "relaxed_force_constant_N_per_m": 139, "ligand's_intrinsic_charge_e": -0.13}], "angles_degrees": {"I–Ta–I": [90, 120, 180]}, "centre's_charge_e": {"intrinsic": 0.79, "Bader": 1.96}, "dipole_moment_D": 0.0, "highest_filled_level_eV": -7.27, "orbital_gap_eV": 3.41, "zero_point_energy_kJ_per_mol": 8.3, "entropy_at_298_K_J_per_mol_K": 478, "strongest_harmonic_infrared_bands_[cm⁻¹,km/mol]": [[197, 86], [215, 80]], "atoms_Å": "Ta 0.000 0.000 0.000; I 1.691 2.094 -0.089; I 1.513 -1.142 1.836; I -1.691 -2.094 0.089; I 0.448 -0.469 -2.559; I -1.960 1.614 0.723"}}, {"species": "H2O", "name": "water", "formula": "H2O", "smiles": "O", "spin": "singlet"}, {"species": "TaI4(OH)", "name": "hydroxotetraiodotantalum", "formula": "HI4OTa", "spin": "singlet", "starts_relaxed": {"by the learned potential": 24, "by DFT, until clearly higher": 4}, "in_PBE0-D3(BJ)": {"bonds_to_the_centre": [{"ligand": "I", "count": 2, "distances_Å": {"Ta–I": 2.649}, "bond_order": 1.11, "relaxed_force_constant_N_per_m": 143, "ligand's_intrinsic_charge_e": -0.17}, {"ligand": "I", "count": 1, "distances_Å": {"Ta–I": 2.738}, "bond_order": 0.9, "relaxed_force_constant_N_per_m": 113, "ligand's_intrinsic_charge_e": -0.29}, {"ligand": "I", "count": 1, "distances_Å": {"Ta–I": 2.687}, "bond_order": 1.02, "relaxed_force_constant_N_per_m": 143, "ligand's_intrinsic_charge_e": -0.2}, {"ligand": "OH", "count": 1, "distances_Å": {"Ta–O": 1.86}, "bond_order": 1.11, "relaxed_force_constant_N_per_m": 371, "ligand's_intrinsic_charge_e": -0.25}], "angles_degrees": {"I–Ta–I": [90, 92, 119, 176], "I–Ta–O": [87, 89, 120, 121]}, "centre's_charge_e": {"intrinsic": 1.09, "Bader": 2.25}, "dipole_moment_D": 0.95, "highest_filled_level_eV": -7.24, "orbital_gap_eV": 3.41, "zero_point_energy_kJ_per_mol": 41.2, "entropy_at_298_K_J_per_mol_K": 478, "strongest_harmonic_infrared_bands_[cm⁻¹,km/mol]": [[190, 109], [332, 87], [531, 288], [731, 45], [3882, 173]], "atoms_Å": "Ta 0.000 0.000 0.000; I 0.762 -2.307 -1.054; I -2.039 -1.267 1.317; I 1.042 0.749 2.317; I 1.867 1.351 -1.382; O -1.311 1.032 -0.823; H -2.257 0.961 -0.678"}}, {"species": "HI", "name": "hydrogen iodide", "formula": "HI", "smiles": "I", "spin": "singlet"}], "run_times": ["search over shapes, conformers and spins, with the learned potential OrbMol-v2, 4 runs (2 to 7 atoms): 10 to 34 s each on 4 vCPUs (AMD EPYC).", "PBE0-D3(BJ) relaxations and vibrations, in the DFT code, 2 runs (6 to 7 atoms): 1,036 to 1,753 s each on 8 vCPUs (AMD EPYC).", "single points in four functionals, with PBE0's charges and bond orders, in the DFT code, 2 runs (6 to 7 atoms): 277 to 335 s each on 8 vCPUs (AMD EPYC).", "PBE0-D3(BJ) relaxations and vibrations, in the DFT code, 2 runs (2 to 3 atoms): 7 to 9 s each on 4 vCPUs (AMD EPYC).", "single points in four functionals, with PBE0's charges and bond orders, in the DFT code, 2 runs (2 to 3 atoms): 8 to 13 s each on 4 vCPUs (AMD EPYC).", "PBE0 single points without and with spin–orbit coupling, in the DFT code, 3 runs (6 to 9 atoms): 20 to 38 s each on 8 vCPUs (AMD EPYC).", "CCSD(T) in a triple-zeta basis, and MP2 in a quadruple-zeta one, in the DFT code, 2 runs (6 to 9 atoms): 33 to 34 s each on one H200.", "PBE0 single points without and with spin–orbit coupling, in the DFT code, 2 runs (2 to 3 atoms): 3 s each on 4 vCPUs (AMD EPYC).", "CCSD(T) in a triple-zeta basis, and MP2 in a quadruple-zeta one, in the DFT code, 2 runs (2 to 3 atoms): 3 s each on 4 vCPUs (AMD EPYC).", "CCSD(T) in a triple-zeta basis, and MP2 in a quadruple-zeta one, in the DFT code (7 atoms): 214 s on 32 vCPUs (AMD EPYC).", "search for the saddle point, with the learned potential OrbMol-v2 (9 atoms): 81 s on 4 vCPUs (Intel Xeon).", "PBE0-D3(BJ) saddle search and vibrations, in the DFT code (9 atoms): 1,604 s on 16 vCPUs (AMD EPYC).", "single points in four functionals, with PBE0's charges and bond orders, in the DFT code (9 atoms): 265 s on 16 vCPUs (AMD EPYC)."]}